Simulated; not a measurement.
{"series": "Core levels after adsorption of AcOH on hexagonal La₂O₃(0001)", "what_changes": "how the surface is ended", "about": "These values are gathered from the members' own records, and the series may have further members that aren't given here. A pair of members is compared in the methods that have both. The methods disagree on it if two put it in opposite orders, each by more than any stated margin, and it's otherwise too close to tell if one is within that margin. Signs are counted likewise. A percentage is null where the mean size is within the margin. Agreement between methods doesn't show that they're right.", "quantities": [{"quantity": "O 1s binding energy from the clean face's vacuum level, in eV", "methods_and_checks": ["Plane-wave PAW DFT in VASP 6.6.1, as the difference of total energies with and without a core hole, corrected on a surface for the hole's periodic images. Each functional takes the same structure, which r²SCAN+rVV10 in our DFT code relaxed, mostly from a learned potential's proposal. Each element's binding energies are tied to one measured line, so the functionals' agreement on their size shows little, and it's their changes between members that test them. The runs have a frozen core, and on our test molecules r²SCAN's 2p shifts of Al, Si, P and S were on average 6 to 7% larger than all-electron PySCF's, by up to 0.6 eV, and some metals' were off by as large a share or more. A small shift whose initial- and final-state parts nearly cancel can be off by a larger one. A member with unlike atoms of an element gives the sort that its note names. Unless the quantity names an element, that atom can be of another element from one member to the next, as the one that binds comes first. Outside metals each face has its own zero, its vacuum level, so a change of binding energy between faces includes that of their potentials, and spectra wouldn't show it as it stands. Members can differ in their site and coverage, and their own records have the known errors."], "members": [{"member": "bare hexagonal La₂O₃(0001)", "note": "1s of O in AcOH, bonded to C, and to 2 La of the surface; its own record has a doubt; its sort is unchecked against measurements. Its energy was slow to settle, as La₂O₃'s is without a hole too.", "r²SCAN": 534.89, "HSE06": 534.86, "PBEsol": 535.03}, {"member": "hydroxylated hexagonal La₂O₃(0001), with 10.0 OH per nm²", "note": "1s of O in AcOH, bonded to C, and to 2 La of the surface; its own record has a doubt; its sort is unchecked against measurements. Its energy was slow to settle, as La₂O₃'s is without a hole too.", "r²SCAN": 534.27, "HSE06": 534.22, "PBEsol": 534.35}], "agreement": {"margin": 0.1, "all methods": {"on_each_member's_sign": {"agree": 2, "disagree": 0}, "on_each_pair's_order": {"agree": 1, "disagree": 0}}, "HSE06 against r²SCAN": {"on_each_member's_sign": {"agree": 2, "disagree": 0}, "on_each_pair's_order": {"agree": 1, "disagree": 0}, "mean_difference": -0.04, "mean_absolute_difference_as_percent_of_the_mean_size": 0.0, "mean_absolute_difference_in_changes_between_members_as_percent_of_their_mean_size": 3.2}, "PBEsol against r²SCAN": {"on_each_member's_sign": {"agree": 2, "disagree": 0}, "on_each_pair's_order": {"agree": 1, "disagree": 0}, "mean_difference": 0.11, "mean_absolute_difference_as_percent_of_the_mean_size": 0.0, "mean_absolute_difference_in_changes_between_members_as_percent_of_their_mean_size": 9.7}}}, {"quantity": "shift from free AcOH's O bonded to C, in eV", "methods_and_checks": ["Plane-wave PAW DFT in VASP 6.6.1, as the difference of total energies with and without a core hole, corrected on a surface for the hole's periodic images. Each functional takes the same structure, which r²SCAN+rVV10 in our DFT code relaxed, mostly from a learned potential's proposal. Each element's binding energies are tied to one measured line, so the functionals' agreement on their size shows little, and it's their changes between members that test them. The runs have a frozen core, and on our test molecules r²SCAN's 2p shifts of Al, Si, P and S were on average 6 to 7% larger than all-electron PySCF's, by up to 0.6 eV, and some metals' were off by as large a share or more. A small shift whose initial- and final-state parts nearly cancel can be off by a larger one. A member with unlike atoms of an element gives the sort that its note names. Unless the quantity names an element, that atom can be of another element from one member to the next, as the one that binds comes first. Outside metals each face has its own zero, its vacuum level, so a change of binding energy between faces includes that of their potentials, and spectra wouldn't show it as it stands. Members can differ in their site and coverage, and their own records have the known errors."], "members": [{"member": "bare hexagonal La₂O₃(0001)", "note": "1s of O in AcOH, bonded to C, and to 2 La of the surface; counted from free AcOH's O bonded to C; its own record has a doubt; its sort is unchecked against measurements. Its energy was slow to settle, as La₂O₃'s is without a hole too.", "HSE06": -3.34, "PBEsol": -3.23}, {"member": "hydroxylated hexagonal La₂O₃(0001), with 10.0 OH per nm²", "note": "1s of O in AcOH, bonded to C, and to 2 La of the surface; counted from free AcOH's O bonded to C; its own record has a doubt; its sort is unchecked against measurements. Its energy was slow to settle, as La₂O₃'s is without a hole too.", "HSE06": -3.98, "PBEsol": -3.91}]}, {"quantity": "C 1s binding energy from the clean face's vacuum level, in eV", "methods_and_checks": ["Plane-wave PAW DFT in VASP 6.6.1, as the difference of total energies with and without a core hole, corrected on a surface for the hole's periodic images. Each functional takes the same structure, which r²SCAN+rVV10 in our DFT code relaxed, mostly from a learned potential's proposal. Each element's binding energies are tied to one measured line, so the functionals' agreement on their size shows little, and it's their changes between members that test them. The runs have a frozen core, and on our test molecules r²SCAN's 2p shifts of Al, Si, P and S were on average 6 to 7% larger than all-electron PySCF's, by up to 0.6 eV, and some metals' were off by as large a share or more. A small shift whose initial- and final-state parts nearly cancel can be off by a larger one. A member with unlike atoms of an element gives the sort that its note names. Unless the quantity names an element, that atom can be of another element from one member to the next, as the one that binds comes first. Outside metals each face has its own zero, its vacuum level, so a change of binding energy between faces includes that of their potentials, and spectra wouldn't show it as it stands. Members can differ in their site and coverage, and their own records have the known errors."], "members": [{"member": "bare hexagonal La₂O₃(0001)", "note": "1s of C in AcOH, bonded to 2 O and C, and to O and La of the surface; its own record has a doubt; its sort is unchecked against measurements. Its energy was slow to settle, as La₂O₃'s is without a hole too.", "r²SCAN": 293.15, "HSE06": 293.32, "PBEsol": 293.12}, {"member": "hydroxylated hexagonal La₂O₃(0001), with 10.0 OH per nm²", "note": "1s of C in AcOH, bonded to 2 O and C, and to O of the surface; its own record has a doubt; its sort is unchecked against measurements. Its energy was slow to settle, as La₂O₃'s is without a hole too.", "r²SCAN": 292.58, "HSE06": 292.78, "PBEsol": 292.48}], "agreement": {"margin": 0.1, "all methods": {"on_each_member's_sign": {"agree": 2, "disagree": 0}, "on_each_pair's_order": {"agree": 1, "disagree": 0}}, "HSE06 against r²SCAN": {"on_each_member's_sign": {"agree": 2, "disagree": 0}, "on_each_pair's_order": {"agree": 1, "disagree": 0}, "mean_difference": 0.185, "mean_absolute_difference_as_percent_of_the_mean_size": 0.1, "mean_absolute_difference_in_changes_between_members_as_percent_of_their_mean_size": 5.3}, "PBEsol against r²SCAN": {"on_each_member's_sign": {"agree": 2, "disagree": 0}, "on_each_pair's_order": {"agree": 1, "disagree": 0}, "mean_difference": -0.065, "mean_absolute_difference_as_percent_of_the_mean_size": 0.0, "mean_absolute_difference_in_changes_between_members_as_percent_of_their_mean_size": 12.3}}}, {"quantity": "shift from free AcOH's C bonded to 2 O and C, in eV", "methods_and_checks": ["Plane-wave PAW DFT in VASP 6.6.1, as the difference of total energies with and without a core hole, corrected on a surface for the hole's periodic images. Each functional takes the same structure, which r²SCAN+rVV10 in our DFT code relaxed, mostly from a learned potential's proposal. Each element's binding energies are tied to one measured line, so the functionals' agreement on their size shows little, and it's their changes between members that test them. The runs have a frozen core, and on our test molecules r²SCAN's 2p shifts of Al, Si, P and S were on average 6 to 7% larger than all-electron PySCF's, by up to 0.6 eV, and some metals' were off by as large a share or more. A small shift whose initial- and final-state parts nearly cancel can be off by a larger one. A member with unlike atoms of an element gives the sort that its note names. Unless the quantity names an element, that atom can be of another element from one member to the next, as the one that binds comes first. Outside metals each face has its own zero, its vacuum level, so a change of binding energy between faces includes that of their potentials, and spectra wouldn't show it as it stands. Members can differ in their site and coverage, and their own records have the known errors."], "members": [{"member": "bare hexagonal La₂O₃(0001)", "note": "1s of C in AcOH, bonded to 2 O and C, and to O and La of the surface; counted from free AcOH's C bonded to 2 O and C; its own record has a doubt; its sort is unchecked against measurements. Its energy was slow to settle, as La₂O₃'s is without a hole too.", "r²SCAN": -2.11, "HSE06": -2.15, "PBEsol": -2.04}, {"member": "hydroxylated hexagonal La₂O₃(0001), with 10.0 OH per nm²", "note": "1s of C in AcOH, bonded to 2 O and C, and to O of the surface; counted from free AcOH's C bonded to 2 O and C; its own record has a doubt; its sort is unchecked against measurements. Its energy was slow to settle, as La₂O₃'s is without a hole too.", "r²SCAN": -2.68, "HSE06": -2.69, "PBEsol": -2.68}], "agreement": {"margin": 0.1, "all methods": {"on_each_member's_sign": {"agree": 2, "disagree": 0}, "on_each_pair's_order": {"agree": 1, "disagree": 0}}, "HSE06 against r²SCAN": {"on_each_member's_sign": {"agree": 2, "disagree": 0}, "on_each_pair's_order": {"agree": 1, "disagree": 0}, "mean_difference": -0.025, "mean_absolute_difference_as_percent_of_the_mean_size": 1.0, "mean_absolute_difference_in_changes_between_members_as_percent_of_their_mean_size": 5.3}, "PBEsol against r²SCAN": {"on_each_member's_sign": {"agree": 2, "disagree": 0}, "on_each_pair's_order": {"agree": 1, "disagree": 0}, "mean_difference": 0.035, "mean_absolute_difference_as_percent_of_the_mean_size": 1.5, "mean_absolute_difference_in_changes_between_members_as_percent_of_their_mean_size": 12.3}}}, {"quantity": "shift from free AcOH's O bonded to H and C, in eV", "methods_and_checks": ["Plane-wave PAW DFT in VASP 6.6.1, as the difference of total energies with and without a core hole, corrected on a surface for the hole's periodic images. Each functional takes the same structure, which r²SCAN+rVV10 in our DFT code relaxed, mostly from a learned potential's proposal. Each element's binding energies are tied to one measured line, so the functionals' agreement on their size shows little, and it's their changes between members that test them. The runs have a frozen core, and on our test molecules r²SCAN's 2p shifts of Al, Si, P and S were on average 6 to 7% larger than all-electron PySCF's, by up to 0.6 eV, and some metals' were off by as large a share or more. A small shift whose initial- and final-state parts nearly cancel can be off by a larger one. A member with unlike atoms of an element gives the sort that its note names. Unless the quantity names an element, that atom can be of another element from one member to the next, as the one that binds comes first. Outside metals each face has its own zero, its vacuum level, so a change of binding energy between faces includes that of their potentials, and spectra wouldn't show it as it stands. Members can differ in their site and coverage, and their own records have the known errors."], "members": [{"member": "bare hexagonal La₂O₃(0001)", "note": "1s of O in AcOH, bonded to H and C, and to La of the surface; counted from free AcOH's O bonded to H and C; its own record has a doubt; its sort is unchecked against measurements. Its energy was slow to settle, as La₂O₃'s is without a hole too.", "r²SCAN": -3.19, "HSE06": -3.16, "PBEsol": -3.15}, {"member": "hydroxylated hexagonal La₂O₃(0001), with 10.0 OH per nm²", "note": "1s of O in AcOH, bonded to H and C; counted from free AcOH's O bonded to H and C; its own record has a doubt; its sort is unchecked against measurements. Its energy was slow to settle, as La₂O₃'s is without a hole too.", "r²SCAN": -4.5, "HSE06": -4.51, "PBEsol": -4.51}], "agreement": {"margin": 0.1, "all methods": {"on_each_member's_sign": {"agree": 2, "disagree": 0}, "on_each_pair's_order": {"agree": 1, "disagree": 0}}, "HSE06 against r²SCAN": {"on_each_member's_sign": {"agree": 2, "disagree": 0}, "on_each_pair's_order": {"agree": 1, "disagree": 0}, "mean_difference": 0.01, "mean_absolute_difference_as_percent_of_the_mean_size": 0.5, "mean_absolute_difference_in_changes_between_members_as_percent_of_their_mean_size": 3.1}, "PBEsol against r²SCAN": {"on_each_member's_sign": {"agree": 2, "disagree": 0}, "on_each_pair's_order": {"agree": 1, "disagree": 0}, "mean_difference": 0.015, "mean_absolute_difference_as_percent_of_the_mean_size": 0.7, "mean_absolute_difference_in_changes_between_members_as_percent_of_their_mean_size": 3.8}}}, {"quantity": "shift from free AcOH's C bonded to 3 H and C, in eV", "methods_and_checks": ["Plane-wave PAW DFT in VASP 6.6.1, as the difference of total energies with and without a core hole, corrected on a surface for the hole's periodic images. Each functional takes the same structure, which r²SCAN+rVV10 in our DFT code relaxed, mostly from a learned potential's proposal. Each element's binding energies are tied to one measured line, so the functionals' agreement on their size shows little, and it's their changes between members that test them. The runs have a frozen core, and on our test molecules r²SCAN's 2p shifts of Al, Si, P and S were on average 6 to 7% larger than all-electron PySCF's, by up to 0.6 eV, and some metals' were off by as large a share or more. A small shift whose initial- and final-state parts nearly cancel can be off by a larger one. A member with unlike atoms of an element gives the sort that its note names. Unless the quantity names an element, that atom can be of another element from one member to the next, as the one that binds comes first. Outside metals each face has its own zero, its vacuum level, so a change of binding energy between faces includes that of their potentials, and spectra wouldn't show it as it stands. Members can differ in their site and coverage, and their own records have the known errors."], "members": [{"member": "bare hexagonal La₂O₃(0001)", "note": "1s of C in AcOH, bonded to 3 H and C; counted from free AcOH's C bonded to 3 H and C; its own record has a doubt; its sort is unchecked against measurements. Its energy was slow to settle, as La₂O₃'s is without a hole too.", "r²SCAN": -2.25, "HSE06": -2.25, "PBEsol": -2.25}, {"member": "hydroxylated hexagonal La₂O₃(0001), with 10.0 OH per nm²", "note": "1s of C in AcOH, bonded to 3 H and C; counted from free AcOH's C bonded to 3 H and C; its own record has a doubt; its sort is unchecked against measurements. Its energy was slow to settle, as La₂O₃'s is without a hole too.", "r²SCAN": -2.61, "HSE06": -2.59, "PBEsol": -2.64}], "agreement": {"margin": 0.1, "all methods": {"on_each_member's_sign": {"agree": 2, "disagree": 0}, "on_each_pair's_order": {"agree": 1, "disagree": 0}}, "HSE06 against r²SCAN": {"on_each_member's_sign": {"agree": 2, "disagree": 0}, "on_each_pair's_order": {"agree": 1, "disagree": 0}, "mean_difference": 0.01, "mean_absolute_difference_as_percent_of_the_mean_size": 0.4, "mean_absolute_difference_in_changes_between_members_as_percent_of_their_mean_size": 5.6}, "PBEsol against r²SCAN": {"on_each_member's_sign": {"agree": 2, "disagree": 0}, "on_each_pair's_order": {"agree": 1, "disagree": 0}, "mean_difference": -0.015, "mean_absolute_difference_as_percent_of_the_mean_size": 0.6, "mean_absolute_difference_in_changes_between_members_as_percent_of_their_mean_size": 8.3}}}, {"quantity": "shift from the substrate's own line, of a surface atom that the species has changed, in eV", "methods_and_checks": ["Plane-wave PAW DFT in VASP 6.6.1, as the difference of total energies with and without a core hole, corrected on a surface for the hole's periodic images. Each functional takes the same structure, which r²SCAN+rVV10 in our DFT code relaxed, mostly from a learned potential's proposal. Each element's binding energies are tied to one measured line, so the functionals' agreement on their size shows little, and it's their changes between members that test them. The runs have a frozen core, and on our test molecules r²SCAN's 2p shifts of Al, Si, P and S were on average 6 to 7% larger than all-electron PySCF's, by up to 0.6 eV, and some metals' were off by as large a share or more. A small shift whose initial- and final-state parts nearly cancel can be off by a larger one. A member with unlike atoms of an element gives the sort that its note names. Unless the quantity names an element, that atom can be of another element from one member to the next, as the one that binds comes first. Outside metals each face has its own zero, its vacuum level, so a change of binding energy between faces includes that of their potentials, and spectra wouldn't show it as it stands. Members can differ in their site and coverage, and their own records have the known errors."], "members": [{"member": "bare hexagonal La₂O₃(0001)", "note": "1s of surface O bonded to 3 La, and to C of the species; its own record has a doubt; its sort is unchecked against measurements. Its energy was slow to settle, as La₂O₃'s is without a hole too.", "r²SCAN": 2.08, "HSE06": 2.14, "PBEsol": 1.93}, {"member": "hydroxylated hexagonal La₂O₃(0001), with 10.0 OH per nm²", "note": "1s of surface O bonded to H and 2 La, and to C of the species; its own record has a doubt; its sort is unchecked against measurements. Its energy was slow to settle, as La₂O₃'s is without a hole too.", "r²SCAN": 4.02, "HSE06": 4.1, "PBEsol": 3.74}], "agreement": {"margin": 0.1, "all methods": {"on_each_member's_sign": {"agree": 2, "disagree": 0}, "on_each_pair's_order": {"agree": 1, "disagree": 0}}, "HSE06 against r²SCAN": {"on_each_member's_sign": {"agree": 2, "disagree": 0}, "on_each_pair's_order": {"agree": 1, "disagree": 0}, "mean_difference": 0.07, "mean_absolute_difference_as_percent_of_the_mean_size": 2.3, "mean_absolute_difference_in_changes_between_members_as_percent_of_their_mean_size": 1.0}, "PBEsol against r²SCAN": {"on_each_member's_sign": {"agree": 2, "disagree": 0}, "on_each_pair's_order": {"agree": 1, "disagree": 0}, "mean_difference": -0.215, "mean_absolute_difference_as_percent_of_the_mean_size": 7.0, "mean_absolute_difference_in_changes_between_members_as_percent_of_their_mean_size": 6.7}}}]}